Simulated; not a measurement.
{"formula": "Bi3Te4O10Cl5", "space_group": "C2/m", "property": "electric field gradients and quadrupole couplings", "method": {"name": "r²SCAN+rVV10", "program": "dft", "known_error": "In our tests on 74 crystals, 83 quadrupole couplings of various elements lay typically 10% from the measured ones, and within 25% four times in five, though small ones can be far off."}, "notes": ["The gradients are for atoms at rest. Vzz is the tensor's principal value of largest size. A coupling is the size of eQVzz/h, for the isotope's tabulated quadrupole moment Q (Stone, IAEA, INDC(NDS)-0833, 2021, and for Bi arXiv:2503.19488). A site's number counts its element's sites in the structure's order. The gradients are calculated with harder PAW data than usual, which can change the gradients at elements other than Bi by about a tenth.", "Spin–orbit coupling is left out, which can move the gradients at and beside Bi and Te. In our tests it moved some heavy elements' by next to nothing, and Bi's in Bi₂Se₃ by over half.", "The remaining notes are on the crystal's structure and ground state.", "Without spin–orbit coupling, the gap in r²SCAN+rVV10 of a compound of Pb, Bi or Po can be far wider than the real one, as it is in PbTe and Bi₂Te₃.", "With spin–orbit coupling a gap in r²SCAN+rVV10 is usually too narrow, so it needn't be nearer the real one than the gap without."], "caution": "Some of these results are doubtful; see the notes after them.", "structure": {"cell": {"a": 15.31, "b": 4.046, "c": 13.225, "beta": 97.77}, "sites": [["Bi", "2a", 0, 0, 0], ["Bi", "4i", 0.2152, 0, 0.8071], ["Te", "4i", 0.1613, 0, 0.5046], ["Te", "4i", 0.4753, 0, 0.2307], ["Cl", "2d", 0, 0.5, 0.5], ["Cl", "4i", 0.1569, 0, 0.2748], ["Cl", "4i", 0.176, 0, 0.0248], ["O", "4i", 0.0569, 0, 0.8021], ["O", "4i", 0.1644, 0, 0.6435], ["O", "4i", 0.2922, 0, 0.5001], ["O", "4i", 0.3492, 0, 0.1994], ["O", "4i", 0.49, 0, 0.8996]], "relaxed_in": "r²SCAN+rVV10", "starting_structure": "a measured one from the Crystallography Open Database"}, "values": {"sites": {"Bi1": {"Vzz_1e21_V_per_m2": 26.0, "asymmetry": 0.94, "Vzz_axis": "along c", "isotope": "209Bi", "quadrupole_coupling_size_MHz": 265, "highest_NQR_line_MHz": 40.8}, "Bi2": {"Vzz_1e21_V_per_m2": 23.0, "asymmetry": 0.73, "Vzz_axis": "at 44° to its shortest bond (to O)", "isotope": "209Bi", "quadrupole_coupling_size_MHz": 235, "highest_NQR_line_MHz": 37.3}, "Te1": {"Vzz_1e21_V_per_m2": -49.7, "asymmetry": 0.42}, "Te2": {"Vzz_1e21_V_per_m2": -50.6, "asymmetry": 0.37}, "Cl1": {"Vzz_1e21_V_per_m2": -4.44, "asymmetry": 0.41, "isotope": "35Cl", "quadrupole_coupling_size_MHz": 8.77, "highest_NQR_line_MHz": 4.51}, "Cl2": {"Vzz_1e21_V_per_m2": -2.86, "asymmetry": 0.29, "isotope": "35Cl", "quadrupole_coupling_size_MHz": 5.64, "highest_NQR_line_MHz": 2.86}, "Cl3": {"Vzz_1e21_V_per_m2": -5.81, "asymmetry": 0.76, "isotope": "35Cl", "quadrupole_coupling_size_MHz": 11.5, "highest_NQR_line_MHz": 6.28}, "O1": {"Vzz_1e21_V_per_m2": 8.1, "asymmetry": 0.7, "isotope": "17O", "quadrupole_coupling_size_MHz": 5.02, "highest_NQR_line_MHz": 1.39}, "O2": {"Vzz_1e21_V_per_m2": 13.1, "asymmetry": 0.09, "isotope": "17O", "quadrupole_coupling_size_MHz": 8.12, "highest_NQR_line_MHz": 2.43}, "O3": {"Vzz_1e21_V_per_m2": -11.3, "asymmetry": 0.26, "isotope": "17O", "quadrupole_coupling_size_MHz": 6.97, "highest_NQR_line_MHz": 2.06}, "O4": {"Vzz_1e21_V_per_m2": 9.56, "asymmetry": 0.81, "isotope": "17O", "quadrupole_coupling_size_MHz": 5.92, "highest_NQR_line_MHz": 1.62}, "O5": {"Vzz_1e21_V_per_m2": 10.1, "asymmetry": 0.48, "isotope": "17O", "quadrupole_coupling_size_MHz": 6.27, "highest_NQR_line_MHz": 1.81}}}, "ground_state": {"method": "r²SCAN+rVV10", "program": "dft", "energy_above_hull_meV_per_atom": 10, "magnetic_order": "none"}, "notes_on_the_results": {"notes": ["By Löwdin's projections, Bi1's p orbital along the axis of Vzz holds 0.48 electrons, and the two across it 0.55 each on average; Bi2's p orbital along the axis of Vzz holds 0.52 electrons, and the two across it 0.55 each on average. These counts move charge from anions to cations, so they compare only between sites with like neighbours, and to about 0.03 electron. In our tests an imbalance of under 0.2 electron followed the gradient poorly.", "Where the asymmetry is near 1, Vzz's sign and axis say little."]}, "run_times": {"this_property": ["r²SCAN+rVV10 single point with electric field gradients (22 atoms, 108 k-points, 800 eV cutoff): 39 s on 16 vCPUs (AMD EPYC).", "r²SCAN+rVV10 single point (22 atoms, 108 k-points): 24 s on 16 vCPUs (AMD EPYC).", "Together these used 17 vCPU-minutes."]}}